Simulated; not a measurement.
{"formula": "C9H13NO2S", "space_group": "P2_1", "property": "electric field gradients and quadrupole couplings", "method": {"name": "r²SCAN+rVV10", "program": "dft", "known_error": "In our tests on 74 crystals, 83 quadrupole couplings of various elements lay typically 10% from the measured ones, and within 25% four times in five, though small ones can be far off."}, "notes": ["The gradients are for atoms at rest. Vzz is the tensor's principal value of largest size. A coupling is the size of eQVzz/h, for the isotope's tabulated quadrupole moment Q (Stone, IAEA, INDC(NDS)-0833, 2021). A site's number counts its element's sites in the structure's order.", "Our tests had no ²H, and no ¹⁴N in a molecule. Where water or a CH₃, NH₃ or NH₄ group turns, a measured coupling is an average, and can be far smaller.", "The remaining notes are on the crystal's structure and ground state.", "In a crystal of molecules, the gap in r²SCAN+rVV10 was typically 35 to 45% narrower than by G₀W₀ in our tests."], "caution": "Some of these results are doubtful; see the notes after them.", "structure": {"cell": {"a": 8.011, "b": 5.709, "c": 10.132, "beta": 96.43}, "sites": [["C", "2a", 0.1002, 0.0016, 0.3452], ["C", "2a", 0.1403, 0.0701, 0.4765], ["C", "2a", 0.1521, 0.7828, 0.3048], ["C", "2a", 0.2351, 0.928, 0.568], ["C", "2a", 0.2492, 0.6393, 0.3944], ["C", "2a", 0.2715, 1, 0.7105], ["C", "2a", 0.2929, 0.7117, 0.525], ["C", "2a", 0.3695, 0.833, 0.0557], ["C", "2a", 0.3984, 0.558, 0.6207], ["H", "2a", 0.0115, 0.8197, 0.1233], ["H", "2a", 0.0274, 0.1156, 0.2752], ["H", "2a", 0.0956, 0.2379, 0.5083], ["H", "2a", 0.2196, 0.1726, 0.7267], ["H", "2a", 0.2156, 0.8765, 0.7756], ["H", "2a", 0.2879, 0.4683, 0.3631], ["H", "2a", 0.3, -0.0104, 0.0211], ["H", "2a", 0.3376, 0.5319, 0.7111], ["H", "2a", 0.4066, 0.0027, 0.7425], ["H", "2a", 0.4205, 0.3876, 0.5776], ["H", "2a", 0.4545, 0.7783, 0.9847], ["H", "2a", 0.4383, 0.8644, 0.1531], ["H", "2a", 0.5208, 0.6384, 0.6515], ["O", "2a", 0.1223, 0.5771, 0.9458], ["O", "2a", 0.3123, 0.4059, 0.1309], ["N", "2a", 0.0949, 0.706, 0.1733], ["S", "2a", 0.2237, 0.6061, 0.0722]], "relaxed_in": "r²SCAN+rVV10", "starting_structure": "a measured one from the Crystallography Open Database"}, "values": {"sites": {"C1": {"Vzz_1e21_V_per_m2": 2.25, "asymmetry": 0.3}, "C2": {"Vzz_1e21_V_per_m2": 2.98, "asymmetry": 0.05}, "C3": {"Vzz_1e21_V_per_m2": -3.12, "asymmetry": 0.26}, "C4": {"Vzz_1e21_V_per_m2": 2.51, "asymmetry": 0.39}, "C5": {"Vzz_1e21_V_per_m2": 2.2, "asymmetry": 0.18}, "C6": {"Vzz_1e21_V_per_m2": 0.61, "asymmetry": 0.49}, "C7": {"Vzz_1e21_V_per_m2": 2.81, "asymmetry": 0.31}, "C8": {"Vzz_1e21_V_per_m2": 2.07, "asymmetry": 0.05}, "C9": {"Vzz_1e21_V_per_m2": 0.56, "asymmetry": 0.91}, "H1": {"Vzz_1e21_V_per_m2": 3.05, "asymmetry": 0.2, "isotope": "2H", "quadrupole_coupling_size_MHz": 0.211, "highest_NQR_line_MHz": 0.169}, "H2": {"Vzz_1e21_V_per_m2": 2.85, "asymmetry": 0.08, "isotope": "2H", "quadrupole_coupling_size_MHz": 0.197, "highest_NQR_line_MHz": 0.152}, "H3": {"Vzz_1e21_V_per_m2": 2.83, "asymmetry": 0.06, "isotope": "2H", "quadrupole_coupling_size_MHz": 0.195, "highest_NQR_line_MHz": 0.15}, "H4": {"Vzz_1e21_V_per_m2": 2.85, "asymmetry": 0.03, "isotope": "2H", "quadrupole_coupling_size_MHz": 0.197, "highest_NQR_line_MHz": 0.149}, "H5": {"Vzz_1e21_V_per_m2": 2.74, "asymmetry": 0.03, "isotope": "2H", "quadrupole_coupling_size_MHz": 0.189, "highest_NQR_line_MHz": 0.143}, "H6": {"Vzz_1e21_V_per_m2": 2.87, "asymmetry": 0.08, "isotope": "2H", "quadrupole_coupling_size_MHz": 0.198, "highest_NQR_line_MHz": 0.153}, "H7": {"Vzz_1e21_V_per_m2": 2.75, "asymmetry": 0.05, "isotope": "2H", "quadrupole_coupling_size_MHz": 0.19, "highest_NQR_line_MHz": 0.145}, "H8": {"Vzz_1e21_V_per_m2": 2.76, "asymmetry": 0.03, "isotope": "2H", "quadrupole_coupling_size_MHz": 0.191, "highest_NQR_line_MHz": 0.145}, "H9": {"Vzz_1e21_V_per_m2": 2.73, "asymmetry": 0.03, "isotope": "2H", "quadrupole_coupling_size_MHz": 0.189, "highest_NQR_line_MHz": 0.143}, "H10": {"Vzz_1e21_V_per_m2": 2.81, "asymmetry": 0.04, "isotope": "2H", "quadrupole_coupling_size_MHz": 0.194, "highest_NQR_line_MHz": 0.147}, "H11": {"Vzz_1e21_V_per_m2": 2.73, "asymmetry": 0.03, "isotope": "2H", "quadrupole_coupling_size_MHz": 0.189, "highest_NQR_line_MHz": 0.143}, "H12": {"Vzz_1e21_V_per_m2": 2.77, "asymmetry": 0.04, "isotope": "2H", "quadrupole_coupling_size_MHz": 0.191, "highest_NQR_line_MHz": 0.146}, "H13": {"Vzz_1e21_V_per_m2": 2.74, "asymmetry": 0.04, "isotope": "2H", "quadrupole_coupling_size_MHz": 0.189, "highest_NQR_line_MHz": 0.143}, "O1": {"Vzz_1e21_V_per_m2": 12.2, "asymmetry": 0.08, "isotope": "17O", "quadrupole_coupling_size_MHz": 7.55, "highest_NQR_line_MHz": 2.26}, "O2": {"Vzz_1e21_V_per_m2": 11.7, "asymmetry": 0.19, "isotope": "17O", "quadrupole_coupling_size_MHz": 7.27, "highest_NQR_line_MHz": 2.17}, "N": {"Vzz_1e21_V_per_m2": -9.61, "asymmetry": 0.36, "Vzz_axis": "at 71° to the line to its nearest atom, an H", "isotope": "14N", "quadrupole_coupling_size_MHz": 4.75, "highest_NQR_line_MHz": 3.99}, "S": {"Vzz_1e21_V_per_m2": 3.57, "asymmetry": 0.49, "isotope": "33S", "quadrupole_coupling_size_MHz": 5.98, "highest_NQR_line_MHz": 3.11}}}, "ground_state": {"method": "r²SCAN+rVV10", "program": "dft", "energy_above_hull_meV_per_atom": 155, "magnetic_order": "none"}, "notes_on_the_results": {"notes": ["By Löwdin's projections, N's p orbital along the axis of Vzz holds 1.73 electrons, and the two across it 1.25 each on average. These counts move charge from anions to cations, so they compare only between sites with like neighbours, and to about 0.03 electron. In our tests such counts followed large changes of a gradient, but not always those of about 10%.", "Where the asymmetry is near 1, Vzz's sign and axis say little.", "The remaining notes are on the crystal's structure and ground state.", "Its volume ends 8% smaller than in the measured structure from which it began. The calculation leaves out thermal and zero-point expansion."]}, "run_times": {"this_property": ["r²SCAN+rVV10 single point with electric field gradients (52 atoms, 90 k-points): 21 s on 16 vCPUs (AMD EPYC).", "r²SCAN+rVV10 single point (52 atoms, 90 k-points): 30 s on 16 vCPUs (AMD EPYC).", "Together these used 14 vCPU-minutes."]}}